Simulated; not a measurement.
{"formula": "Li6MnBr8", "space_group": "Fm-3m", "property": "band gap", "method": {"name": "HSE06, without phonons or spin–orbit coupling", "program": "dft"}, "notes": ["Whether the gap is direct is judged in the zone of the magnetic cell, which is twice as large as the crystal's primitive cell and folds its bands.", "Excitations within a partly filled d shell can absorb light far below this gap.", "The remaining notes are on the crystal's structure and ground state.", "r²SCAN+U can choose the wrong magnetic order, or give one to a crystal that really has none."], "structure": {"cell": {"a": 10.996}, "sites": [["Li", "24d", 0, 0.25, 0.25], ["Mn", "4a", 0, 0, 0], ["Br", "8c", 0.25, 0.25, 0.25], ["Br", "24e", 0.2451, 0, 0]], "relaxed_in": "r²SCAN+U (U = 1.7 eV on Mn)", "starting_structure": "a calculated one, made by putting other elements into a structure from the Materials Project or the Crystallography Open Database and relaxing it with the learned potential PET-OMat"}, "values": {"band_gap_eV": 5.0, "gap_type": "direct", "least_direct_gap_eV": 5.0, "sizes_of_the_largest_moments_within_atomic_spheres_μB": {"Mn": 4.56}}, "ground_state": {"method": "r²SCAN+U", "program": "dft", "energy_above_hull_meV_per_atom": 5, "band_gap_eV": 4.23, "magnetic_order": "antiferromagnetic"}, "notes_on_the_results": {"notes": ["The remaining notes are on the crystal's structure and ground state.", "The spins lie 7.8 Å or more apart and hardly couple, so they would be paramagnetic at all but the lowest temperatures."], "on_the_method": {"known_error": "We have no test on such salts of divalent manganese, and in our tests on ten ionic halides without moments, to which it gave 4 to 6 eV, HSE06 was 1.1 to 2.6 eV narrower than the measured band gap."}}, "run_times": {"this_property": ["HSE06 single point with band energies (30 atoms, 8 k-points, bands at 4 k-points, spin-polarised): 52 s on 16 vCPUs (Intel Xeon)."]}}